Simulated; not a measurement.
{"formula": "Au5CdAl2", "space_group": "Immm", "property": "plasma frequency and Fermi velocity", "method": {"name": "r²SCAN", "program": "The DFT code and BoltzTraP2 26.3.1", "known_error": "In our tests on 28 metals, its plasma frequencies missed the measured ones by 13% in the median and were mostly too high, most of all in the magnets Fe and FeSn, at 1.7 and 2.6 times the measured."}, "notes": ["BoltzTraP2 interpolated the bands from 598 irreducible k-points. The sums over the Fermi surface are at 300 K, without spin–orbit coupling. The plasma frequency is Drude's, unscreened. All electrons are taken to have one mean free path λ, which isn't calculated. Correlations that make electrons heavier are left out."], "structure": {"cell": {"a": 4.006, "b": 5.654, "c": 13.064}, "sites": [["Au", "2a", 0, 0, 0], ["Au", "8l", 0, 0.25, 0.3709], ["Cd", "2d", 0.5, 0, 0.5], ["Al", "4i", 0, 0, 0.2084]], "relaxed_in": "r²SCAN", "starting_structure": "a calculated one from the Alexandria database"}, "values": {"plasma_frequency_eV": 6.78, "rms_fermi_velocity_1e5_m_per_s": 10.5, "resistivity_times_mean_free_path_1e-16_ohm_m2": 11.8, "lowest_plasma_frequency_eV": 6.34, "highest_plasma_frequency_eV": 7.06, "resistivity_times_mean_free_path_along_best_axis_1e-16_ohm_m2": 10.5, "resistivity_times_mean_free_path_along_worst_axis_1e-16_ohm_m2": 13.9}, "ground_state": {"method": "r²SCAN", "program": "dft", "energy_above_hull_meV_per_atom": 8, "magnetic_order": "none"}, "notes_on_the_results": {"notes": ["The plasma frequency is 7.06 eV along b, 6.93 along a and 6.34 along c, with a root mean square of 6.78. On their own k-mesh, these sums have 0.29 states per eV and atom at the Fermi level.", "The resistivity times λ is 10.5 × 10⁻¹⁶ Ω m² along b, 11.4 along a and 13.9 along c, with a harmonic mean of 11.8."]}, "run_times": {"this_property": ["r²SCAN single point with band energies (8 atoms, 320 k-points, bands at 93 k-points): 11 s on 4 vCPUs (AMD EPYC).", "r²SCAN single point with band energies, 4 runs (8 atoms, 320 k-points): from 10 s (bands at 598 k-points) to 17 s (bands at 320 k-points) on 16 vCPUs, summing to 56 s.", "BoltzTraP2, band interpolation and Boltzmann transport, 3 runs (8 atoms, 4 bands): from 9 s (598 irreducible k-points) to 11 s (93 irreducible k-points) on 4 vCPUs (Intel Xeon), summing to 30 s.", "Together these used 18 vCPU-minutes."]}}